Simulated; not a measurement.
{"formula": "CuPd3O8", "space_group": "C2/m", "property": "altermagnetism and spin splitting", "method": {"name": "r²SCAN+rVV10", "program": "dft", "known_error": "Its classing of a given order agreed with a second analysis for all 137 antiferromagnets in our tests, so it is as sure as the calculated order and structure."}, "notes": ["These values belong to the calculated collinear order, which may well not be the real one, and another order would have others.", "The remaining notes are on the crystal's structure and ground state.", "r²SCAN binds monovalent Cu in oxides too weakly against divalent Cu and the metal, by about 0.1 eV for each Cu atom in our test against measurement. So it makes Cu₂O unstable against CuO and Cu, though the real one is stable.", "Without a U, the gap in r²SCAN+rVV10 of a compound with moments on an open d shell can be several times too narrow.", "r²SCAN+rVV10 can choose the wrong magnetic order, or give one to a crystal that really has none."], "values": {"is_altermagnet": false, "largest_spin_moment_within_a_sphere_μB": 0.42}, "structure": {"cell": {"a": 9.162, "b": 5.986, "c": 5.499, "beta": 118.03}, "sites": [["Cu", "2a", 0, 0, 0], ["Pd", "2b", 0, 0.5, 0], ["Pd", "4f", 0.25, 0.25, 0.5], ["O", "4i", 0.2534, 0, 0.2646], ["O", "4i", 0.2568, 0, 0.7455], ["O", "8j", 0.0091, 0.2369, 0.2352]], "relaxed_in": "r²SCAN+rVV10", "starting_structure": "a calculated one from the Alexandria database"}, "ground_state": {"method": "r²SCAN+rVV10", "program": "dft", "energy_above_hull_meV_per_atom": 122, "magnetic_order": "antiferromagnetic"}, "notes_on_the_results": {"notes": ["In the calculated order, spins are parallel out to 5.47 Å, and opposed in all of the Cu–Cu pairs at 5.50 Å and in none at 5.99 Å. The real crystal's pattern can be another.", "It isn't an altermagnet, since a translation takes one spin's atoms to the other's, which makes the two spins' bands the same at every k-point. None of the orders that were searched is one.", "The remaining notes are on the crystal's structure and ground state.", "The crystal's relaxation began in space group R-3m with 12 atoms in the primitive cell, and didn't keep that symmetry.", "Against the structure on which the magnetic orders were first compared, the lowest one's relaxation shifts atoms by up to 0.12 Å."]}}